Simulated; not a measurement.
{"formula": "KZnP3O9", "space_group": "R3", "property": "effective masses", "method": {"name": "r²SCAN without spin–orbit coupling or phonons, as the bare bands' conductivity masses, averaged over each edge's carriers at 300 K", "program": "The DFT code and BoltzTraP2 26.3.1", "known_error": "We have no test on bands as narrow as its holes', whose masses depend strongly on the functional, and whose real carriers often hop as small polarons, while in our tests the electrons' masses of 12 semiconductors were 8% off HSE06's."}, "notes": ["A carrier's mass is the harmonic mean over directions.", "The distance to the next band is the least at one k-point, among the states within 0.1 eV of the edge.", "Coordinates of k are in the reciprocal axes of the conventional cell.", "The remaining notes are on the crystal's structure and ground state.", "The gap in r²SCAN is typically 20 to 30% too narrow, by our tests."], "caution": "The crystal's structure or ground state is in some doubt; see the notes after the results.", "values": {"electron_mass_mₑ": 0.54, "electron_masses_by_direction_mₑ": {"in the ab plane": 0.53, "along c": 0.55}, "electron_density_of_states_mass_mₑ": 0.53, "effective_density_of_conduction_states_at_300_K_per_cm3": 9.7e+18, "conduction_bottom_at": "Γ", "distance_to_the_next_conduction_band_eV": 2.68, "hole_mass_mₑ": 18, "hole_masses_by_direction_mₑ": {"in the ab plane": 18, "along c": 18}, "hole_density_of_states_mass_mₑ": 18, "effective_density_of_valence_states_at_300_K_per_cm3": 2e+21, "valence_top_at": "zone-boundary point k = (0.5, 0.5, 0)", "distance_to_the_next_valence_band_eV": 0.0}, "structure": {"cell": {"a": 10.177, "c": 6.972}, "sites": [["K", "3a", 0, 0, 0], ["Zn", "3a", 0, 0, 0.492], ["P", "9b", 0.1047, 0.3435, 0.36], ["O", "9b", 0.0534, 0.3512, 0.5749], ["O", "9b", 0.0772, 0.1888, 0.3153], ["O", "9b", 0.189, 0.1144, 0.6696]], "relaxed_in": "r²SCAN", "starting_structure": "a calculated one from the Open Quantum Materials Database"}, "ground_state": {"method": "r²SCAN", "program": "dft", "energy_above_hull_meV_per_atom": 0, "magnetic_order": "none"}, "notes_on_the_results": {"notes": ["HSE06 puts the valence top near zone-boundary point k = (1, 0, 0), so the holes' masses may differ from these.", "The remaining notes are on the crystal's structure and ground state.", "Learned potentials relaxed some other structures of this formula and put them higher, and DFT didn't calculate them, so one may still be lower."]}, "run_times": {"this_property": ["r²SCAN single point with band energies (14 atoms, 54 k-points, bands at 44 k-points): 25 s on 4 vCPUs (Intel Xeon).", "r²SCAN single point with band energies, 4 runs (14 atoms, 54 k-points): from 14 s (bands at 94 k-points) to 38 s (bands at 320 k-points) on 16 vCPUs (Intel Xeon), summing to 91 s.", "BoltzTraP2, band interpolation and Boltzmann transport (14 atoms, 6 bands, 245 irreducible k-points): 7 s on 4 vCPUs (AMD EPYC).", "Together these used 26 vCPU-minutes."]}}